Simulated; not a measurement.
{"material": "amorphous SiO₂/largely crystalline HfO₂ with an oxide layer of 75% Na and 25% Sn", "family": "dipole layers between amorphous silica and largely crystalline hafnia", "design": {"dopant": "Sn", "codopant": "Na", "share": 75}, "added_cations_1e14_per_cm2": {"Na": 5.44, "Sn": 1.81}, "method": "Learned potentials made this structure. NEP89 quenched the two films, and PET-MAD relaxed them, and then, with every mass set to 25 u, melted the middle of the stack at 5000 K, held it at 3200 K for 4.5 ps, cooled it to 1400 K in 9 ps and then to 100 K, and relaxed it. r²SCAN at 500 eV (PAW, Γ point, dipole correction) then relaxed it for up to 12 steps, towards 0.12 eV/Å. Atoms tagged 0 stayed where the potentials put them, and those tagged 2 moved as one body. The undoped stacks' and crystalline oxides' values were calculated beforehand in the DFT code, with the same PAW files. A threshold shift is the vacuum step of a blank, which is the same stack with a layer of HfO₂, less this stack's.", "check_against_measurements": "This method missed its check: for six elements, differences between mean shifts were 0.32 V off, where 0.25 was allowed and predicting no change gives 0.44. That supports a large change's direction, and not its size. The other quantities are unchecked. No measured shift was compared for Na. No measured shift was compared for Sn.", "limits": "There is no silicon channel, gate metal or fixed charge, and the layer was put at the interface by hand. The potentials have no explicit long-range electrostatics. PET-MAD's energies favour large dipoles more than r²SCAN's do, so it probably exaggerates differences between layers. The slab's free faces can set its gap. The melt's height is fixed by an assumed volume for each oxide, which the added thickness mostly repeats.", "note": "This is one small glass. Its step scatters from glass to glass by 0.6 to 1.2 V, depending on the layer, so only the mean of many is a prediction. A state's shares are as the DFT code divides it among the atoms, and another division would give other shares.", "zero_of_the_shifts": "The blank only adds HfO₂ to HfO₂, which should shift nothing, yet its vacuum step lies 0.26 ± 0.05 V from that of the stack with no layer, for an unknown cause. So the zero of these shifts is unsure by about that much, and those from the blank were mostly more negative than the measured ones.", "threshold_shift_of_all_cells_V": {"mean": -1.238, "standard_error": 0.077, "cells": 121, "mean_from_the_stack_with_no_layer": -0.966}, "r2SCAN": {"vacuum_step_hafnia_less_silica_eV": 0.166, "slab_gap_eV": 3.163, "highest_filled_state_shares": {"Si": 0.03, "O": 0.93, "Hf": 0.02, "Na": 0.03, "Sn": 0.0}, "lowest_empty_state_shares": {"Si": 0.05, "O": 0.59, "Hf": 0.03, "Na": 0.06, "Sn": 0.27}, "threshold_shift_V": -2.471, "largest_force_left_eV_per_angstrom": 0.086, "dopants": {"Na": {"effective_coordination_number": 3.89, "oxygen_bond_angstrom": 2.41, "share_of_its_oxygens_on_Si": 0.7, "share_of_its_oxygens_on_Hf": 0.43}, "Sn": {"effective_coordination_number": 4.53, "oxygen_bond_angstrom": 2.009, "share_of_its_oxygens_on_Si": 0.5, "share_of_its_oxygens_on_Hf": 0.38}}, "Si_O_Si_bridges": 43, "oxygens_on_one_Si": 10, "O_O_bonds": 0}, "structure_from_the_learned_potentials": {"cell_angstrom": [10.5, 10.5, 29.0], "elements": "Si O Si Si Si O O Si O O Si O O O O O Si O Si O O O O Si O Si Si O O O O Si O O O Si Si Si O O O Si Si Si Si O Si O O O O O O Si O O Si O O O O O O O O O Si O O Si O O Hf Hf O O O O Hf O Hf O O O O O O O Hf O O O O Hf Hf O O O Hf Hf O O Hf Hf O O O Hf O O O O O O O Hf Hf O Hf O O O O O O O O Hf O Hf O Hf Hf O O Hf O Hf O Hf O Hf Hf O O Na Sn O Na O Na Na O O O Na Na Sn O", "tags": "000101000001100001110101011000110100001110110110101011000011010011101011212221211122111211212222122122212211221122212211112211121211211221221111111111111111111", "positions_angstrom": [[4.517, 4.554, 6.457], [3.075, 4.313, 7.151], [4.161, 9.939, 6.474], [8.894, 0.487, 12.355], [8.043, 7.101, 6.54], [4.341, 0.701, 10.48], [4.951, 3.144, 5.801], [3.866, 0.668, 8.955], [1.1, 3.578, 8.817], [8.564, 9.489, 8.906], [5.426, 1.963, 6.818], [7.983, 1.423, 11.494], [4.982, 1.325, 13.022], [9.339, 2.092, 8.546], [1.422, 2.11, 6.71], [8.844, 5.83, 5.944], [1.598, 0.598, 7.291], [8.082, 10.477, 13.708], [3.757, 1.114, 11.99], [7.413, 8.2, 10.934], [9.036, 8.365, 6.602], [5.212, 4.102, 12.071], [6.899, 2.22, 7.383], [8.465, 4.356, 15.388], [2.257, 0.732, 8.769], [5.167, 5.574, 11.277], [8.85, 8.659, 10.334], [7.51, 6.721, 8.038], [4.508, 1.939, 8.172], [8.569, 0.456, 6.649], [8.304, 5.902, 11.878], [9.721, 5.782, 11.097], [5.689, 4.797, 7.564], [2.756, 4.772, 13.282], [2.621, 10.382, 6.255], [6.006, 6.187, 8.336], [9.541, 4.578, 6.659], [8.461, 1.982, 7.164], [3.57, 5.35, 10.954], [5.922, 5.844, 9.889], [9.744, 7.244, 10.225], [9.264, 9.726, 7.438], [3.511, 4.076, 12.052], [1.158, 5.236, 13.405], [1.624, 3.633, 7.264], [0.585, 5.856, 11.961], [10.22, 2.455, 14.146], [5.227, 0.574, 6.003], [5.782, 6.658, 12.306], [0.638, 4.596, 6.4], [3.02, 2.575, 11.707], [5.017, 7.252, 7.616], [7.135, 3.874, 16.194], [7.249, 9.243, 14.356], [9.304, 4.631, 8.293], [4.519, 5.859, 5.466], [5.155, 7.275, 5.989], [0.322, 10.137, 7.483], [7.832, 7.958, 13.514], [0.318, 9.304, 15.987], [6.736, 7.377, 5.605], [9.775, 4.56, 16.372], [4.384, 8.617, 5.568], [4.37, 9.854, 8.114], [9.523, 9.662, 11.471], [9.739, 4.181, 10.6], [7.334, 7.168, 12.216], [8.979, 3.137, 6.142], [1.006, 6.469, 14.369], [10.008, 3.449, 9.178], [2.935, 10.382, 12.677], [8.08, 5.702, 14.688], [3.628, 2.875, 22.014], [1.859, 6.47, 19.337], [8.872, 1.464, 21.528], [3.631, 1.502, 23.488], [1.881, 3.992, 21.711], [3.609, 0.05, 19.567], [0.13, 2.878, 22.009], [7.036, 2.569, 19.896], [5.374, 1.118, 19.413], [1.92, 2.581, 17.882], [5.377, 1.464, 21.528], [3.626, 6.762, 23.459], [1.876, 10.44, 17.795], [0.136, 7.846, 19.848], [7.13, 0.076, 19.572], [1.884, 9.249, 21.7], [5.358, 6.498, 19.312], [3.098, 1.37, 15.187], [7.129, 4.323, 23.532], [10.468, 5.337, 19.23], [3.626, 4.32, 23.534], [0.132, 8.132, 21.98], [5.377, 5.47, 23.097], [8.877, 3.99, 21.717], [5.211, 2.513, 17.954], [3.635, 9.558, 23.518], [8.882, 0.208, 23.105], [0.072, 9.151, 18.071], [5.377, 3.99, 21.722], [0.131, 4.323, 23.526], [7.132, 8.129, 21.984], [3.581, 3.872, 18.327], [0.128, 6.762, 23.452], [5.374, 6.717, 21.506], [3.573, 2.605, 19.925], [8.881, 6.605, 19.426], [5.386, 9.247, 21.702], [1.881, 6.722, 21.501], [3.3, 9.262, 15.836], [5.201, 5.047, 17.818], [7.126, 1.504, 23.489], [0.133, 9.56, 23.518], [0.131, 1.504, 23.479], [8.879, 1.24, 19.398], [3.633, 8.13, 21.981], [7.126, 6.763, 23.46], [6.881, 3.685, 18.111], [3.692, 7.859, 19.77], [2.002, 5.094, 17.74], [8.718, 3.027, 14.408], [8.873, 6.719, 21.502], [7.136, 9.559, 23.523], [7.294, 5.368, 19.188], [3.593, 5.339, 19.732], [0.144, 0.081, 19.602], [1.88, 5.47, 23.09], [8.883, 10.348, 17.858], [7.126, 2.876, 22.015], [0.196, 2.619, 19.849], [7.158, 9.177, 17.974], [8.879, 5.47, 23.092], [1.896, 7.878, 17.927], [7.11, 7.874, 19.77], [5.384, 0.208, 23.106], [1.885, 1.466, 21.526], [0.212, 3.774, 17.941], [8.881, 9.247, 21.7], [1.884, 0.208, 23.104], [5.406, 10.285, 17.766], [1.853, 1.246, 19.438], [3.692, 9.143, 18.036], [5.351, 7.765, 17.748], [8.84, 2.778, 18.08], [1.03, 8.431, 12.843], [1.562, 0.33, 15.844], [0.314, 1.866, 15.536], [6.543, 1.815, 10.026], [7.403, 8.983, 15.926], [6.823, 2.606, 13.196], [2.322, 6.988, 15.946], [8.966, 7.754, 17.812], [5.671, 9.24, 14.0], [0.499, 3.777, 13.63], [6.251, 6.383, 15.8], [9.545, 7.232, 15.405], [4.192, 10.426, 14.394], [10.198, 1.268, 13.011]]}, "structure_after_r2SCAN": {"cell_angstrom": [10.5, 10.5, 29.0], "elements": "Si O Si Si Si O O Si O O Si O O O O O Si O Si O O O O Si O Si Si O O O O Si O O O Si Si Si O O O Si Si Si Si O Si O O O O O O Si O O Si O O O O O O O O O Si O O Si O O Hf Hf O O O O Hf O Hf O O O O O O O Hf O O O O Hf Hf O O O Hf Hf O O Hf Hf O O O Hf O O O O O O O Hf Hf O Hf O O O O O O O O Hf O Hf O Hf Hf O O Hf O Hf O Hf O Hf Hf O O Na Sn O Na O Na Na O O O Na Na Sn O", "tags": "000101000001100001110101011000110100001110110110101011000011010011101011212221211122111211212222122122212211221122212211112211121211211221221111111111111111111", "positions_angstrom": [[4.517, 4.554, 6.457], [3.075, 4.313, 7.151], [4.161, 9.939, 6.474], [8.652, 0.532, 12.277], [8.043, 7.101, 6.54], [4.301, 0.732, 10.484], [4.951, 3.144, 5.801], [3.866, 0.668, 8.955], [1.1, 3.578, 8.817], [8.564, 9.489, 8.906], [5.426, 1.963, 6.818], [7.794, 1.46, 11.352], [4.676, 1.388, 13.064], [9.339, 2.092, 8.546], [1.422, 2.11, 6.71], [8.844, 5.83, 5.944], [1.598, 0.598, 7.291], [7.745, 10.591, 13.601], [3.568, 1.132, 11.93], [7.309, 8.114, 10.86], [9.036, 8.365, 6.602], [5.092, 4.046, 11.974], [6.899, 2.22, 7.383], [8.095, 4.45, 15.218], [2.257, 0.732, 8.769], [5.08, 5.547, 11.236], [8.748, 8.649, 10.331], [7.51, 6.721, 8.038], [4.508, 1.939, 8.172], [8.569, 0.456, 6.649], [8.274, 5.92, 11.885], [9.668, 5.797, 11.067], [5.689, 4.797, 7.564], [2.649, 4.736, 13.22], [2.621, 10.382, 6.255], [6.006, 6.187, 8.336], [9.541, 4.578, 6.659], [8.461, 1.982, 7.164], [3.484, 5.363, 10.893], [5.891, 5.786, 9.872], [9.683, 7.26, 10.208], [9.264, 9.726, 7.438], [3.385, 4.066, 11.962], [1.05, 5.215, 13.34], [1.624, 3.633, 7.264], [0.559, 5.858, 11.88], [9.947, 2.537, 14.052], [5.227, 0.574, 6.003], [5.691, 6.61, 12.274], [0.638, 4.596, 6.4], [2.86, 2.595, 11.555], [5.017, 7.252, 7.616], [6.768, 3.905, 15.986], [6.932, 9.322, 14.222], [9.304, 4.631, 8.293], [4.519, 5.859, 5.466], [5.155, 7.275, 5.989], [0.322, 10.137, 7.483], [7.656, 8.076, 13.435], [-0.102, 9.351, 15.807], [6.736, 7.377, 5.605], [9.374, 4.661, 16.227], [4.384, 8.617, 5.568], [4.37, 9.854, 8.114], [9.326, 9.677, 11.485], [9.683, 4.182, 10.587], [7.239, 7.143, 12.207], [8.979, 3.137, 6.142], [0.844, 6.432, 14.313], [10.008, 3.449, 9.178], [2.713, 10.385, 12.527], [7.682, 5.801, 14.532], [3.2, 2.88, 21.843], [1.431, 6.484, 19.174], [8.443, 1.469, 21.358], [3.202, 1.507, 23.317], [1.452, 3.998, 21.541], [3.184, 0.06, 19.417], [-0.299, 2.883, 21.838], [6.613, 2.595, 19.705], [4.945, 1.148, 19.248], [1.514, 2.6, 17.726], [4.948, 1.469, 21.357], [3.197, 6.767, 23.288], [1.476, 10.455, 17.626], [-0.294, 7.864, 19.671], [6.703, 0.1, 19.412], [1.455, 9.254, 21.529], [4.944, 6.508, 19.145], [2.695, 1.349, 15.023], [6.7, 4.328, 23.362], [10.043, 5.356, 19.053], [3.196, 4.325, 23.363], [-0.297, 8.137, 21.809], [4.948, 5.476, 22.927], [8.448, 3.994, 21.546], [4.804, 2.535, 17.768], [3.206, 9.563, 23.347], [8.453, 0.213, 22.935], [-0.358, 9.171, 17.911], [4.948, 3.995, 21.551], [-0.298, 4.328, 23.356], [6.703, 8.134, 21.813], [3.17, 3.891, 18.164], [-0.301, 6.767, 23.281], [4.946, 6.722, 21.335], [3.167, 2.612, 19.749], [8.461, 6.625, 19.261], [4.957, 9.252, 21.532], [1.452, 6.727, 21.331], [2.915, 9.223, 15.664], [4.783, 5.072, 17.625], [6.697, 1.509, 23.319], [-0.296, 9.565, 23.347], [-0.298, 1.508, 23.308], [8.457, 1.269, 19.231], [3.204, 8.135, 21.811], [6.697, 6.768, 23.29], [6.472, 3.702, 17.914], [3.268, 7.866, 19.598], [1.593, 5.119, 17.577], [8.463, 3.183, 14.198], [8.444, 6.724, 21.332], [6.707, 9.564, 23.352], [6.882, 5.39, 18.975], [3.181, 5.351, 19.564], [-0.268, 0.096, 19.426], [1.452, 5.476, 22.92], [8.462, 10.375, 17.707], [6.697, 2.881, 21.844], [-0.231, 2.636, 19.666], [6.732, 9.212, 17.837], [8.45, 5.475, 22.922], [1.472, 7.895, 17.764], [6.688, 7.882, 19.602], [4.955, 0.213, 22.936], [1.456, 1.471, 21.356], [-0.198, 3.791, 17.778], [8.452, 9.252, 21.53], [1.455, 0.213, 22.933], [4.973, 10.31, 17.607], [1.44, 1.263, 19.277], [3.27, 9.155, 17.906], [4.931, 7.777, 17.585], [8.425, 2.806, 17.899], [0.872, 8.435, 12.903], [1.151, 0.366, 15.702], [-0.063, 1.955, 15.484], [6.308, 2.244, 10.084], [6.98, 9.08, 15.792], [6.561, 2.482, 13.272], [2.151, 6.866, 15.916], [8.545, 7.775, 17.638], [5.366, 9.279, 13.787], [0.351, 3.776, 13.535], [5.87, 6.423, 15.742], [9.283, 7.209, 15.299], [3.861, 10.404, 14.325], [9.943, 1.307, 12.964]]}, "run_times": ["melt and quench of 2 cells with the learned potential PET-MAD, 64 runs (159 atoms): 3,221 to 5,228 s each on 4 vCPUs (AMD EPYC, Intel Xeon).", "r²SCAN relaxation, 124 runs (159 atoms): 97 to 925 s each on 16 vCPUs (AMD EPYC, Intel Xeon).", "HSE06 single point, 4 runs (159 atoms): 355 to 766 s each on 16 vCPUs (AMD EPYC, Intel Xeon)."]}